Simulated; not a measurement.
{"material": "amorphous Nb₀.₈Ta₀.₂O₂.₅ on 4H-SiC", "family": "amorphous insulators on GaN and silicon carbide", "design": {"channel": "4H-SiC", "host": "Nb", "guest": "Ta", "share": 0.2, "nitrogen": 0}, "what": "one periodic stack of amorphous Nb₀.₈Ta₀.₂O₂.₅ and 4H-SiC(0001), with two interfaces", "formula": "Nb21Ta5C120H24O77Si120", "method": "Quenched from the melt with the learned potential PET-MAD, and partly relaxed in r²SCAN with the channel's inner planes held. The barriers use this stack's line-up, HSE06 edges for the channel, and dielectric-dependent PBE0 edges for the vibrating glass. The channel is two mirrored halves, whose backs are capped with hydrogen and face each other across a gap.", "check_against_measurements": {"summary": "Barriers for holes were compared with 18 photoemission values from three groups, mostly of simple oxides on GaN. A change of insulator within one group's values was 0.63 eV off, against 1.03 eV for predicting no change, but among the metal oxides alone it was hardly better than predicting no change. Barriers for electrons failed the same check (1.6 eV off, no better than no change), and oxynitrides, the interface's own dipole and the other properties are unchecked.", "properties": {"barrier for holes": {"bar": "missed, with an error in a change of 0.63 eV, where 0.5 was allowed and predicting no change gives 1.03", "least_change_taken_as_resolved": "0.65 eV"}}, "failed": {"barrier for electrons": "an error in a change of 1.63 eV, against a bar of 0.50 and 1.60 for predicting no change"}}, "known_limit": "Against 12 measured cases on GaN and SiC, ten of this method's conduction edges were within about 0.8 eV, as often high as low. MgO's was about 3 eV too low, and that of an oxide of Al and Ti 1.5 eV too high. So a change in the barrier for electrons between insulators was no better than predicting none.", "caveats": ["By our own rule, a cell is partly crystallised if its cations' strongest Bragg peak is over half a perfect crystal's. Glassy ones have 0.15 to 0.4 of it, and some lie between.", "The hybrid's gaps of these glasses can miss those of real films by about 2 eV either way. Silica's is 9.9 eV against a measured 8.9 (Afanas'ev and Stesmans, 2000), and MgO's barriers on GaN are 2.3 eV for holes and 0.1 for electrons, against a measured 1.2 and 2.8 (Supardan and colleagues, 2019)."], "quench_ps": 13.8, "partly_crystallised": false, "strongest_bragg_peak_of_the_cations": 0.455, "barriers_ev": {"electrons": -0.238, "holes": 2.231}, "r2scan_gap_at_one_k_point_ev": 2.17, "largest_force_left_ev_angstrom": 0.136, "structure_from_learned_potential": {"lattice_angstrom": [[9.228, 5.328, 0.0], [-9.228, 5.328, 0.0], [0.0, 0.0, 51.876]], "sites_fractional": [["Si", 0.0021, 0.5046, 0.5273], ["Si", 0.169, 0.8356, 0.5281], ["Si", 0.0013, 0.0045, 0.528], ["Si", 0.1687, 0.335, 0.5281], ["Si", 0.3338, 0.6644, 0.5285], ["Si", 0.3286, 0.1651, 0.5284], ["Si", 0.5, 0.5, 0.5291], ["Si", 0.6691, 0.8301, 0.5291], ["Si", 0.4985, 0.003, 0.5284], ["Si", 0.6742, 0.3368, 0.5302], ["Si", 0.832, 0.6634, 0.5286], ["Si", 0.8288, 0.1628, 0.5288], ["C", 0.1702, 0.6693, 0.5159], ["C", 0.3332, 0.0017, 0.5155], ["C", 0.1666, 0.1689, 0.5153], ["C", 0.3345, 0.4996, 0.5157], ["C", 0.5021, 0.8346, 0.5178], ["C", 0.5015, 0.3325, 0.518], ["C", 0.6668, 0.6647, 0.5162], ["C", 0.8318, 0.9988, 0.5164], ["C", 0.6665, 0.1674, 0.5166], ["C", 0.8347, 0.5015, 0.5155], ["C", 0.9991, 0.8335, 0.5173], ["C", 0.9984, 0.3322, 0.5173], ["Si", 0.1675, 0.6674, 0.4797], ["Si", 0.3334, 0.0005, 0.4796], ["Si", 0.1669, 0.1672, 0.4795], ["Si", 0.3336, 0.4997, 0.4797], ["Si", 0.5005, 0.8336, 0.4804], ["Si", 0.5005, 0.3332, 0.4807], ["Si", 0.6666, 0.6661, 0.4799], ["Si", 0.8327, 0.9996, 0.4799], ["Si", 0.6665, 0.1671, 0.4801], ["Si", 0.8331, 0.5002, 0.4796], ["Si", 0.9996, 0.8331, 0.4802], ["Si", 0.9994, 0.3327, 0.4801], ["C", 0.1667, 0.5, 0.4677], ["C", 0.3333, 0.8333, 0.4677], ["C", 0.1667, 1.0, 0.4677], ["C", 0.3333, 0.3333, 0.4677], ["C", 0.5, 0.6667, 0.4677], ["C", 0.5, 0.1667, 0.4677], ["C", 0.6667, 0.5, 0.4677], ["C", 0.8333, 0.8333, 0.4677], ["C", 0.6667, 1.0, 0.4677], ["C", 0.8333, 0.3333, 0.4677], ["C", 0.0, 0.6667, 0.4677], ["C", 0.0, 0.1667, 0.4677], ["Si", 0.1667, 0.5, 0.4312], ["Si", 0.3333, 0.8333, 0.4312], ["Si", 0.1667, 1.0, 0.4312], ["Si", 0.3333, 0.3333, 0.4312], ["Si", 0.5, 0.6667, 0.4312], ["Si", 0.5, 0.1667, 0.4312], ["Si", 0.6667, 0.5, 0.4312], ["Si", 0.8333, 0.8333, 0.4312], ["Si", 0.6667, 1.0, 0.4312], ["Si", 0.8333, 0.3333, 0.4312], ["Si", 0.0, 0.6667, 0.4312], ["Si", 0.0, 0.1667, 0.4312], ["C", 0.1667, 0.6667, 0.419], ["C", 0.3333, 0.0, 0.419], ["C", 0.1667, 0.1667, 0.419], ["C", 0.3333, 0.5, 0.419], ["C", 0.5, 0.8333, 0.419], ["C", 0.5, 0.3333, 0.419], ["C", 0.6667, 0.6667, 0.419], ["C", 0.8333, 0.0, 0.419], ["C", 0.6667, 0.1667, 0.419], ["C", 0.8333, 0.5, 0.419], ["C", 0.0, 0.8333, 0.419], ["C", 0.0, 0.3333, 0.419], ["Si", 0.1667, 0.6667, 0.3826], ["Si", 0.3333, 0.0, 0.3826], ["Si", 0.1667, 0.1667, 0.3826], ["Si", 0.3333, 0.5, 0.3826], ["Si", 0.5, 0.8333, 0.3826], ["Si", 0.5, 0.3333, 0.3826], ["Si", 0.6667, 0.6667, 0.3826], ["Si", 0.8333, 0.0, 0.3826], ["Si", 0.6667, 0.1667, 0.3826], ["Si", 0.8333, 0.5, 0.3826], ["Si", 0.0, 0.8333, 0.3826], ["Si", 0.0, 0.3333, 0.3826], ["C", 1.0, 0.5, 0.3706], ["C", 0.1667, 0.8333, 0.3706], ["C", 0.0, 0.0, 0.3706], ["C", 0.1667, 0.3333, 0.3706], ["C", 0.3333, 0.6667, 0.3706], ["C", 0.3333, 0.1667, 0.3706], ["C", 0.5, 0.5, 0.3706], ["C", 0.6667, 0.8333, 0.3706], ["C", 0.5, 1.0, 0.3706], ["C", 0.6667, 0.3333, 0.3706], ["C", 0.8333, 0.6667, 0.3706], ["C", 0.8333, 0.1667, 0.3706], ["Si", 1.0, 0.5, 0.3341], ["Si", 0.1667, 0.8333, 0.3341], ["Si", 0.0, 0.0, 0.3341], ["Si", 0.1667, 0.3333, 0.3341], ["Si", 0.3333, 0.6667, 0.3341], ["Si", 0.3333, 0.1667, 0.3341], ["Si", 0.5, 0.5, 0.3341], ["Si", 0.6667, 0.8333, 0.3341], ["Si", 0.5, 1.0, 0.3341], ["Si", 0.6667, 0.3333, 0.3341], ["Si", 0.8333, 0.6667, 0.3341], ["Si", 0.8333, 0.1667, 0.3341], ["C", 0.1667, 0.6667, 0.322], ["C", 0.3333, 0.0, 0.322], ["C", 0.1667, 0.1667, 0.322], ["C", 0.3333, 0.5, 0.322], ["C", 0.5, 0.8333, 0.322], ["C", 0.5, 0.3333, 0.322], ["C", 0.6667, 0.6667, 0.322], ["C", 0.8333, 0.0, 0.322], ["C", 0.6667, 0.1667, 0.322], ["C", 0.8333, 0.5, 0.322], ["C", 0.0, 0.8333, 0.322], ["C", 0.0, 0.3333, 0.322], ["H", 0.1667, 0.6667, 0.3013], ["H", 0.3333, 0.0, 0.3013], ["H", 0.1667, 0.1667, 0.3013], ["H", 0.3333, 0.5, 0.3013], ["H", 0.5, 0.8333, 0.3013], ["H", 0.5, 0.3333, 0.3013], ["H", 0.6667, 0.6667, 0.3013], ["H", 0.8333, 0.0, 0.3013], ["H", 0.6667, 0.1667, 0.3013], ["H", 0.8333, 0.5, 0.3013], ["H", 0.0, 0.8333, 0.3013], ["H", 0.0, 0.3333, 0.3013], ["Si", 0.0032, 0.5014, 0.0001], ["Si", 0.1696, 0.839, 0.0002], ["Si", 0.0011, 0.0015, 0.0003], ["Si", 0.1676, 0.3364, 0.0005], ["Si", 0.334, 0.6695, 0.9994], ["Si", 0.3362, 0.1706, 0.0002], ["Si", 0.5, 0.4993, 0.0], ["Si", 0.6698, 0.8347, 0.9994], ["Si", 0.4993, 0.9992, 0.999], ["Si", 0.6683, 0.3335, 0.9995], ["Si", 0.8359, 0.6698, 0.0002], ["Si", 0.8348, 0.1719, 0.9988], ["C", 0.1686, 0.6706, 0.0118], ["C", 0.336, 0.0037, 0.0121], ["C", 0.1679, 0.1689, 0.0119], ["C", 0.3347, 0.5034, 0.012], ["C", 0.5019, 0.8339, 0.0112], ["C", 0.5024, 0.3347, 0.0122], ["C", 0.6671, 0.6672, 0.0119], ["C", 0.8348, 0.0034, 0.0113], ["C", 0.666, 0.1658, 0.0116], ["C", 0.8354, 0.5017, 0.0115], ["C", 0.0022, 0.8359, 0.0125], ["C", 0.0011, 0.3348, 0.0125], ["Si", 0.167, 0.6674, 0.0484], ["Si", 0.3341, 0.0009, 0.0484], ["Si", 0.1667, 0.167, 0.0485], ["Si", 0.3336, 0.501, 0.0484], ["Si", 0.5004, 0.8333, 0.0481], ["Si", 0.5005, 0.3333, 0.0485], ["Si", 0.6665, 0.6667, 0.0483], ["Si", 0.8335, 0.0008, 0.0481], ["Si", 0.6663, 0.1662, 0.0481], ["Si", 0.8336, 0.5002, 0.0482], ["Si", 0.0005, 0.8337, 0.0487], ["Si", 0.9999, 0.3332, 0.0485], ["C", 0.1667, 0.5, 0.0606], ["C", 0.3333, 0.8333, 0.0606], ["C", 0.1667, 1.0, 0.0606], ["C", 0.3333, 0.3333, 0.0606], ["C", 0.5, 0.6667, 0.0606], ["C", 0.5, 0.1667, 0.0606], ["C", 0.6667, 0.5, 0.0606], ["C", 0.8333, 0.8333, 0.0606], ["C", 0.6667, 1.0, 0.0606], ["C", 0.8333, 0.3333, 0.0606], ["C", 0.0, 0.6667, 0.0606], ["C", 0.0, 0.1667, 0.0606], ["Si", 0.1667, 0.5, 0.0971], ["Si", 0.3333, 0.8333, 0.0971], ["Si", 0.1667, 1.0, 0.0971], ["Si", 0.3333, 0.3333, 0.0971], ["Si", 0.5, 0.6667, 0.0971], ["Si", 0.5, 0.1667, 0.0971], ["Si", 0.6667, 0.5, 0.0971], ["Si", 0.8333, 0.8333, 0.0971], ["Si", 0.6667, 1.0, 0.0971], ["Si", 0.8333, 0.3333, 0.0971], ["Si", 0.0, 0.6667, 0.0971], ["Si", 0.0, 0.1667, 0.0971], ["C", 0.1667, 0.6667, 0.1092], ["C", 0.3333, 0.0, 0.1092], ["C", 0.1667, 0.1667, 0.1092], ["C", 0.3333, 0.5, 0.1092], ["C", 0.5, 0.8333, 0.1092], ["C", 0.5, 0.3333, 0.1092], ["C", 0.6667, 0.6667, 0.1092], ["C", 0.8333, 0.0, 0.1092], ["C", 0.6667, 0.1667, 0.1092], ["C", 0.8333, 0.5, 0.1092], ["C", 0.0, 0.8333, 0.1092], ["C", 0.0, 0.3333, 0.1092], ["Si", 0.1667, 0.6667, 0.1456], ["Si", 0.3333, 0.0, 0.1456], ["Si", 0.1667, 0.1667, 0.1456], ["Si", 0.3333, 0.5, 0.1456], ["Si", 0.5, 0.8333, 0.1456], ["Si", 0.5, 0.3333, 0.1456], ["Si", 0.6667, 0.6667, 0.1456], ["Si", 0.8333, 0.0, 0.1456], ["Si", 0.6667, 0.1667, 0.1456], ["Si", 0.8333, 0.5, 0.1456], ["Si", 0.0, 0.8333, 0.1456], ["Si", 0.0, 0.3333, 0.1456], ["C", 1.0, 0.5, 0.1576], ["C", 0.1667, 0.8333, 0.1576], ["C", 0.0, 0.0, 0.1576], ["C", 0.1667, 0.3333, 0.1576], ["C", 0.3333, 0.6667, 0.1576], ["C", 0.3333, 0.1667, 0.1576], ["C", 0.5, 0.5, 0.1576], ["C", 0.6667, 0.8333, 0.1576], ["C", 0.5, 1.0, 0.1576], ["C", 0.6667, 0.3333, 0.1576], ["C", 0.8333, 0.6667, 0.1576], ["C", 0.8333, 0.1667, 0.1576], ["Si", 1.0, 0.5, 0.1941], ["Si", 0.1667, 0.8333, 0.1941], ["Si", 0.0, 0.0, 0.1941], ["Si", 0.1667, 0.3333, 0.1941], ["Si", 0.3333, 0.6667, 0.1941], ["Si", 0.3333, 0.1667, 0.1941], ["Si", 0.5, 0.5, 0.1941], ["Si", 0.6667, 0.8333, 0.1941], ["Si", 0.5, 1.0, 0.1941], ["Si", 0.6667, 0.3333, 0.1941], ["Si", 0.8333, 0.6667, 0.1941], ["Si", 0.8333, 0.1667, 0.1941], ["C", 0.1667, 0.6667, 0.2063], ["C", 0.3333, 0.0, 0.2063], ["C", 0.1667, 0.1667, 0.2063], ["C", 0.3333, 0.5, 0.2063], ["C", 0.5, 0.8333, 0.2063], ["C", 0.5, 0.3333, 0.2063], ["C", 0.6667, 0.6667, 0.2063], ["C", 0.8333, 0.0, 0.2063], ["C", 0.6667, 0.1667, 0.2063], ["C", 0.8333, 0.5, 0.2063], ["C", 0.0, 0.8333, 0.2063], ["C", 0.0, 0.3333, 0.2063], ["H", 0.1667, 0.6667, 0.2269], ["H", 0.3333, 0.0, 0.2269], ["H", 0.1667, 0.1667, 0.2269], ["H", 0.3333, 0.5, 0.2269], ["H", 0.5, 0.8333, 0.2269], ["H", 0.5, 0.3333, 0.2269], ["H", 0.6667, 0.6667, 0.2269], ["H", 0.8333, 0.0, 0.2269], ["H", 0.6667, 0.1667, 0.2269], ["H", 0.8333, 0.5, 0.2269], ["H", 0.0, 0.8333, 0.2269], ["H", 0.0, 0.3333, 0.2269], ["O", 0.4348, 0.1717, 0.6016], ["O", 0.1483, 0.9934, 0.6017], ["Nb", 0.0021, 0.8548, 0.6323], ["O", 0.6693, 0.8201, 0.6628], ["O", 0.9993, 0.8626, 0.9266], ["O", 0.7658, 0.5095, 0.8101], ["Nb", 0.0294, 0.5401, 0.8923], ["O", 0.6741, 0.1686, 0.9219], ["O", 0.7698, 0.2443, 0.8203], ["O", 0.2886, 0.9627, 0.9201], ["Nb", 0.8968, 0.5398, 0.6706], ["O", 0.0065, 0.5254, 0.5582], ["O", 0.475, 0.2329, 0.6541], ["O", 0.8354, 0.1909, 0.9677], ["Nb", 0.5232, 0.1569, 0.6846], ["Nb", 0.2031, 0.6936, 0.631], ["O", 0.7515, 0.3833, 0.6558], ["O", 0.7385, 0.7073, 0.8774], ["O", 0.2855, 0.3275, 0.6014], ["O", 0.6939, 0.1967, 0.7118], ["O", 0.5935, 0.151, 0.8674], ["Nb", 0.7068, 0.5211, 0.8966], ["O", 0.1068, 0.7548, 0.886], ["Nb", 0.3304, 0.9855, 0.5829], ["O", 0.0091, 0.6491, 0.6077], ["O", 0.1679, 0.8407, 0.6436], ["Nb", 0.7905, 0.3039, 0.9417], ["O", 0.9002, 0.3174, 0.8747], ["O", 0.3053, 0.1786, 0.8775], ["O", 0.0086, 0.9949, 0.6488], ["Ta", 0.7141, 0.3586, 0.7263], ["O", 0.1765, 0.3513, 0.9689], ["O", 0.185, 0.8495, 0.5593], ["O", 0.6847, 0.8324, 0.9678], ["O", 0.5608, 0.3401, 0.7086], ["O", 0.7092, 0.3528, 0.5607], ["O", 0.6913, 0.9604, 0.6129], ["O", 0.1551, 0.5418, 0.872], ["O", 0.3323, 0.6438, 0.5596], ["O", 0.8187, 0.6469, 0.5608], ["Ta", 0.3281, 0.5105, 0.5858], ["O", 0.0156, 0.4945, 0.9688], ["O", 0.321, 0.6701, 0.9672], ["O", 0.683, 0.8131, 0.5608], ["O", 0.2997, 0.1467, 0.5598], ["O", 0.4902, 0.8452, 0.9196], ["Nb", 0.4576, 0.212, 0.8572], ["O", 0.6918, 0.4778, 0.6051], ["O", 0.8988, 0.3557, 0.6004], ["O", 0.0284, 0.9619, 0.8731], ["O", 0.3789, 0.7433, 0.647], ["O", 0.5843, 0.0372, 0.6666], ["O", 0.7769, 0.0074, 0.8589], ["Nb", 0.5848, 0.2892, 0.6233], ["Ta", 0.1616, 0.4909, 0.9445], ["O", 0.8146, 0.9392, 0.9149], ["O", 0.3305, 0.8563, 0.6051], ["O", 0.84, 0.6887, 0.969], ["Nb", 0.8073, 0.1439, 0.5968], ["O", 0.2168, 0.5527, 0.6077], ["O", 0.4917, 0.2486, 0.8201], ["Nb", 0.16, 0.9999, 0.9446], ["O", 0.6885, 0.3361, 0.7638], ["Nb", 0.3651, 0.8446, 0.9396], ["O", 0.1827, 0.3398, 0.5599], ["O", 0.6726, 0.3286, 0.9682], ["O", 0.0693, 0.5593, 0.6573], ["O", 0.6925, 0.649, 0.9243], ["O", 0.8602, 0.5397, 0.876], ["O", 0.8734, 0.5135, 0.7084], ["Nb", 0.6752, 0.3329, 0.8016], ["O", 0.9996, 0.3846, 0.9225], ["O", 0.9845, 0.1529, 0.6029], ["O", 0.3281, 0.1746, 0.9683], ["O", 0.1875, 0.6575, 0.925], ["O", 0.5772, 0.3995, 0.8694], ["O", 0.0097, 0.0303, 0.5589], ["O", 0.4803, 0.975, 0.9676], ["Nb", 0.8364, 0.9027, 0.8813], ["O", 0.6671, 0.1773, 0.6182], ["O", 0.5013, 0.5131, 0.5608], ["O", 0.5194, 0.3739, 0.9186], ["Nb", 0.1444, 0.152, 0.5857], ["O", 0.5109, 0.6282, 0.6036], ["O", 0.3096, 0.4689, 0.9271], ["Nb", 0.1991, 0.9499, 0.8828], ["Nb", 0.6838, 0.6781, 0.5852], ["O", 0.4877, 0.4796, 0.9688], ["O", 0.8853, 0.693, 0.6579], ["Nb", 0.5832, 0.8911, 0.6458], ["O", 0.2085, 0.1714, 0.9276], ["O", 0.4841, 0.0115, 0.56], ["O", 0.8297, 0.7876, 0.6074], ["O", 0.8118, 0.4753, 0.9218], ["O", 0.8077, 0.1414, 0.5606], ["O", 0.3648, 0.0334, 0.6984], ["O", 0.3216, 0.9792, 0.8565], ["Nb", 0.8779, 0.5018, 0.5856], ["Nb", 0.7688, 0.1814, 0.8552], ["O", 0.0021, 0.9908, 0.9684], ["Ta", 0.3795, 0.3515, 0.9407], ["Ta", 0.807, 0.804, 0.9441], ["O", 0.1818, 0.861, 0.9686]]}, "structure_after_r2scan": {"lattice_angstrom": [[9.228, 5.328, 0.0], [-9.228, 5.328, 0.0], [0.0, 0.0, 51.876]], "sites_fractional": [["Si", 0.9995, 0.5011, 0.5274], ["Si", 0.1677, 0.834, 0.528], ["Si", 0.9999, 0.003, 0.5279], ["Si", 0.1673, 0.3329, 0.5279], ["Si", 0.332, 0.6622, 0.5284], ["Si", 0.3281, 0.1638, 0.5286], ["Si", 0.4989, 0.4988, 0.5288], ["Si", 0.668, 0.8291, 0.5285], ["Si", 0.4974, 0.0008, 0.528], ["Si", 0.6708, 0.3355, 0.5293], ["Si", 0.8307, 0.6623, 0.5283], ["Si", 0.8272, 0.1621, 0.5289], ["C", 0.1678, 0.6668, 0.5162], ["C", 0.332, 0.0003, 0.5156], ["C", 0.1659, 0.1672, 0.5155], ["C", 0.3331, 0.4981, 0.5157], ["C", 0.5005, 0.8324, 0.5176], ["C", 0.4991, 0.3314, 0.5177], ["C", 0.6658, 0.6635, 0.516], ["C", 0.831, 0.9982, 0.5165], ["C", 0.665, 0.166, 0.5165], ["C", 0.834, 0.5006, 0.5153], ["C", 0.9981, 0.8325, 0.5173], ["C", 0.9975, 0.3307, 0.5173], ["Si", 0.167, 0.6669, 0.4798], ["Si", 0.3332, 0.0004, 0.4796], ["Si", 0.1669, 0.167, 0.4795], ["Si", 0.3334, 0.4994, 0.4797], ["Si", 0.5002, 0.8331, 0.4803], ["Si", 0.4997, 0.3328, 0.4805], ["Si", 0.6664, 0.6658, 0.4798], ["Si", 0.8326, 0.9996, 0.4799], ["Si", 0.6663, 0.1667, 0.48], ["Si", 0.8332, 0.5002, 0.4795], ["Si", 0.9994, 0.8329, 0.4801], ["Si", 0.9992, 0.3324, 0.4801], ["C", 0.1667, 0.5, 0.4677], ["C", 0.3333, 0.8333, 0.4677], ["C", 0.1667, 1.0, 0.4677], ["C", 0.3333, 0.3333, 0.4677], ["C", 0.5, 0.6667, 0.4677], ["C", 0.5, 0.1667, 0.4677], ["C", 0.6667, 0.5, 0.4677], ["C", 0.8333, 0.8333, 0.4677], ["C", 0.6667, 1.0, 0.4677], ["C", 0.8333, 0.3333, 0.4677], ["C", 0.0, 0.6667, 0.4677], ["C", 0.0, 0.1667, 0.4677], ["Si", 0.1667, 0.5, 0.4312], ["Si", 0.3333, 0.8333, 0.4312], ["Si", 0.1667, 1.0, 0.4312], ["Si", 0.3333, 0.3333, 0.4312], ["Si", 0.5, 0.6667, 0.4312], ["Si", 0.5, 0.1667, 0.4312], ["Si", 0.6667, 0.5, 0.4312], ["Si", 0.8333, 0.8333, 0.4312], ["Si", 0.6667, 1.0, 0.4312], ["Si", 0.8333, 0.3333, 0.4312], ["Si", 0.0, 0.6667, 0.4312], ["Si", 0.0, 0.1667, 0.4312], ["C", 0.1667, 0.6667, 0.419], ["C", 0.3333, 0.0, 0.419], ["C", 0.1667, 0.1667, 0.419], ["C", 0.3333, 0.5, 0.419], ["C", 0.5, 0.8333, 0.419], ["C", 0.5, 0.3333, 0.419], ["C", 0.6667, 0.6667, 0.419], ["C", 0.8333, 0.0, 0.419], ["C", 0.6667, 0.1667, 0.419], ["C", 0.8333, 0.5, 0.419], ["C", 0.0, 0.8333, 0.419], ["C", 0.0, 0.3333, 0.419], ["Si", 0.1667, 0.6667, 0.3826], ["Si", 0.3333, 0.0, 0.3826], ["Si", 0.1667, 0.1667, 0.3826], ["Si", 0.3333, 0.5, 0.3826], ["Si", 0.5, 0.8333, 0.3826], ["Si", 0.5, 0.3333, 0.3826], ["Si", 0.6667, 0.6667, 0.3826], ["Si", 0.8333, 0.0, 0.3826], ["Si", 0.6667, 0.1667, 0.3826], ["Si", 0.8333, 0.5, 0.3826], ["Si", 0.0, 0.8333, 0.3826], ["Si", 0.0, 0.3333, 0.3826], ["C", 1.0, 0.5, 0.3706], ["C", 0.1667, 0.8333, 0.3706], ["C", 0.0, 0.0, 0.3706], ["C", 0.1667, 0.3333, 0.3706], ["C", 0.3333, 0.6667, 0.3706], ["C", 0.3333, 0.1667, 0.3706], ["C", 0.5, 0.5, 0.3706], ["C", 0.6667, 0.8333, 0.3706], ["C", 0.5, 1.0, 0.3706], ["C", 0.6667, 0.3333, 0.3706], ["C", 0.8333, 0.6667, 0.3706], ["C", 0.8333, 0.1667, 0.3706], ["Si", 1.0, 0.5, 0.3341], ["Si", 0.1667, 0.8333, 0.3341], ["Si", 0.0, 0.0, 0.3341], ["Si", 0.1667, 0.3333, 0.3341], ["Si", 0.3333, 0.6667, 0.3341], ["Si", 0.3333, 0.1667, 0.3341], ["Si", 0.5, 0.5, 0.3341], ["Si", 0.6667, 0.8333, 0.3341], ["Si", 0.5, 1.0, 0.3341], ["Si", 0.6667, 0.3333, 0.3341], ["Si", 0.8333, 0.6667, 0.3341], ["Si", 0.8333, 0.1667, 0.3341], ["C", 0.1667, 0.6667, 0.322], ["C", 0.3333, 0.0, 0.322], ["C", 0.1667, 0.1667, 0.322], ["C", 0.3333, 0.5, 0.322], ["C", 0.5, 0.8333, 0.322], ["C", 0.5, 0.3333, 0.322], ["C", 0.6667, 0.6667, 0.322], ["C", 0.8333, 0.0, 0.322], ["C", 0.6667, 0.1667, 0.322], ["C", 0.8333, 0.5, 0.322], ["C", 0.0, 0.8333, 0.322], ["C", 0.0, 0.3333, 0.322], ["H", 0.1667, 0.6667, 0.3013], ["H", 0.3333, 0.0, 0.3013], ["H", 0.1667, 0.1667, 0.3013], ["H", 0.3333, 0.5, 0.3013], ["H", 0.5, 0.8333, 0.3013], ["H", 0.5, 0.3333, 0.3013], ["H", 0.6667, 0.6667, 0.3013], ["H", 0.8333, 0.0, 0.3013], ["H", 0.6667, 0.1667, 0.3013], ["H", 0.8333, 0.5, 0.3013], ["H", 0.0, 0.8333, 0.3013], ["H", 0.0, 0.3333, 0.3013], ["Si", 0.0013, 0.4996, 0.0004], ["Si", 0.1684, 0.8376, 0.0004], ["Si", 0.9994, 0.9999, 0.0006], ["Si", 0.1663, 0.3347, 0.0006], ["Si", 0.3323, 0.6675, 0.9996], ["Si", 0.3348, 0.1691, 0.0004], ["Si", 0.4988, 0.4981, 0.0], ["Si", 0.6687, 0.8331, 0.9995], ["Si", 0.4979, 0.9975, 0.9992], ["Si", 0.667, 0.3321, 0.9995], ["Si", 0.8347, 0.6681, 0.0002], ["Si", 0.8335, 0.1698, 0.9991], ["C", 0.1672, 0.6692, 0.0118], ["C", 0.3351, 0.0026, 0.0122], ["C", 0.1666, 0.1674, 0.0119], ["C", 0.3337, 0.5019, 0.012], ["C", 0.5009, 0.8323, 0.0112], ["C", 0.5015, 0.3336, 0.012], ["C", 0.666, 0.6657, 0.0118], ["C", 0.8335, 0.0019, 0.0114], ["C", 0.6649, 0.1646, 0.0115], ["C", 0.834, 0.5003, 0.0114], ["C", 0.0009, 0.8344, 0.0125], ["C", 0.9999, 0.3331, 0.0126], ["Si", 0.1667, 0.6671, 0.0484], ["Si", 0.334, 0.0008, 0.0485], ["Si", 0.1664, 0.1666, 0.0485], ["Si", 0.3335, 0.5008, 0.0484], ["Si", 0.5002, 0.8329, 0.0481], ["Si", 0.5004, 0.3331, 0.0484], ["Si", 0.6662, 0.6663, 0.0483], ["Si", 0.8333, 0.0006, 0.0482], ["Si", 0.666, 0.166, 0.0481], ["Si", 0.8333, 0.4999, 0.0482], ["Si", 0.0002, 0.8334, 0.0487], ["Si", 0.9997, 0.3329, 0.0486], ["C", 0.1667, 0.5, 0.0606], ["C", 0.3333, 0.8333, 0.0606], ["C", 0.1667, 1.0, 0.0606], ["C", 0.3333, 0.3333, 0.0606], ["C", 0.5, 0.6667, 0.0606], ["C", 0.5, 0.1667, 0.0606], ["C", 0.6667, 0.5, 0.0606], ["C", 0.8333, 0.8333, 0.0606], ["C", 0.6667, 1.0, 0.0606], ["C", 0.8333, 0.3333, 0.0606], ["C", 0.0, 0.6667, 0.0606], ["C", 0.0, 0.1667, 0.0606], ["Si", 0.1667, 0.5, 0.0971], ["Si", 0.3333, 0.8333, 0.0971], ["Si", 0.1667, 1.0, 0.0971], ["Si", 0.3333, 0.3333, 0.0971], ["Si", 0.5, 0.6667, 0.0971], ["Si", 0.5, 0.1667, 0.0971], ["Si", 0.6667, 0.5, 0.0971], ["Si", 0.8333, 0.8333, 0.0971], ["Si", 0.6667, 1.0, 0.0971], ["Si", 0.8333, 0.3333, 0.0971], ["Si", 0.0, 0.6667, 0.0971], ["Si", 0.0, 0.1667, 0.0971], ["C", 0.1667, 0.6667, 0.1092], ["C", 0.3333, 0.0, 0.1092], ["C", 0.1667, 0.1667, 0.1092], ["C", 0.3333, 0.5, 0.1092], ["C", 0.5, 0.8333, 0.1092], ["C", 0.5, 0.3333, 0.1092], ["C", 0.6667, 0.6667, 0.1092], ["C", 0.8333, 0.0, 0.1092], ["C", 0.6667, 0.1667, 0.1092], ["C", 0.8333, 0.5, 0.1092], ["C", 0.0, 0.8333, 0.1092], ["C", 0.0, 0.3333, 0.1092], ["Si", 0.1667, 0.6667, 0.1456], ["Si", 0.3333, 0.0, 0.1456], ["Si", 0.1667, 0.1667, 0.1456], ["Si", 0.3333, 0.5, 0.1456], ["Si", 0.5, 0.8333, 0.1456], ["Si", 0.5, 0.3333, 0.1456], ["Si", 0.6667, 0.6667, 0.1456], ["Si", 0.8333, 0.0, 0.1456], ["Si", 0.6667, 0.1667, 0.1456], ["Si", 0.8333, 0.5, 0.1456], ["Si", 0.0, 0.8333, 0.1456], ["Si", 0.0, 0.3333, 0.1456], ["C", 1.0, 0.5, 0.1576], ["C", 0.1667, 0.8333, 0.1576], ["C", 0.0, 0.0, 0.1576], ["C", 0.1667, 0.3333, 0.1576], ["C", 0.3333, 0.6667, 0.1576], ["C", 0.3333, 0.1667, 0.1576], ["C", 0.5, 0.5, 0.1576], ["C", 0.6667, 0.8333, 0.1576], ["C", 0.5, 1.0, 0.1576], ["C", 0.6667, 0.3333, 0.1576], ["C", 0.8333, 0.6667, 0.1576], ["C", 0.8333, 0.1667, 0.1576], ["Si", 1.0, 0.5, 0.1941], ["Si", 0.1667, 0.8333, 0.1941], ["Si", 0.0, 0.0, 0.1941], ["Si", 0.1667, 0.3333, 0.1941], ["Si", 0.3333, 0.6667, 0.1941], ["Si", 0.3333, 0.1667, 0.1941], ["Si", 0.5, 0.5, 0.1941], ["Si", 0.6667, 0.8333, 0.1941], ["Si", 0.5, 1.0, 0.1941], ["Si", 0.6667, 0.3333, 0.1941], ["Si", 0.8333, 0.6667, 0.1941], ["Si", 0.8333, 0.1667, 0.1941], ["C", 0.1667, 0.6667, 0.2063], ["C", 0.3333, 0.0, 0.2063], ["C", 0.1667, 0.1667, 0.2063], ["C", 0.3333, 0.5, 0.2063], ["C", 0.5, 0.8333, 0.2063], ["C", 0.5, 0.3333, 0.2063], ["C", 0.6667, 0.6667, 0.2063], ["C", 0.8333, 0.0, 0.2063], ["C", 0.6667, 0.1667, 0.2063], ["C", 0.8333, 0.5, 0.2063], ["C", 0.0, 0.8333, 0.2063], ["C", 0.0, 0.3333, 0.2063], ["H", 0.1667, 0.6667, 0.2269], ["H", 0.3333, 0.0, 0.2269], ["H", 0.1667, 0.1667, 0.2269], ["H", 0.3333, 0.5, 0.2269], ["H", 0.5, 0.8333, 0.2269], ["H", 0.5, 0.3333, 0.2269], ["H", 0.6667, 0.6667, 0.2269], ["H", 0.8333, 0.0, 0.2269], ["H", 0.6667, 0.1667, 0.2269], ["H", 0.8333, 0.5, 0.2269], ["H", 0.0, 0.8333, 0.2269], ["H", 0.0, 0.3333, 0.2269], ["O", 0.4707, 0.1643, 0.6007], ["O", 0.1565, 0.9967, 0.6019], ["Nb", 0.0009, 0.8466, 0.6324], ["O", 0.6885, 0.8997, 0.6597], ["O", 0.9999, 0.8597, 0.9271], ["O", 0.7435, 0.5061, 0.8079], ["Nb", 0.0226, 0.5379, 0.8935], ["O", 0.6667, 0.1598, 0.9227], ["O", 0.7577, 0.2477, 0.8197], ["O", 0.2877, 0.9622, 0.9208], ["Nb", 0.9032, 0.5347, 0.6715], ["O", 0.9978, 0.5123, 0.5588], ["O", 0.4932, 0.2599, 0.6506], ["O", 0.8328, 0.1853, 0.9678], ["Nb", 0.4793, 0.1551, 0.6836], ["Nb", 0.204, 0.6848, 0.6303], ["O", 0.7703, 0.3847, 0.6536], ["O", 0.7175, 0.7055, 0.8769], ["O", 0.2862, 0.3213, 0.6009], ["O", 0.634, 0.1698, 0.7109], ["O", 0.5809, 0.1328, 0.8662], ["Nb", 0.7053, 0.5207, 0.8965], ["O", 0.1153, 0.7547, 0.887], ["Nb", 0.3315, 0.9832, 0.5825], ["O", 0.0037, 0.6361, 0.6073], ["O", 0.1676, 0.8338, 0.6424], ["Nb", 0.786, 0.2954, 0.9423], ["O", 0.8785, 0.3277, 0.8746], ["O", 0.3009, 0.1783, 0.877], ["O", 0.0119, 0.9915, 0.6478], ["Ta", 0.6852, 0.3435, 0.7254], ["O", 0.1741, 0.3473, 0.9689], ["O", 0.1833, 0.847, 0.5594], ["O", 0.6838, 0.8305, 0.9678], ["O", 0.5468, 0.3526, 0.7072], ["O", 0.6999, 0.3549, 0.5597], ["O", 0.6684, 0.9377, 0.6058], ["O", 0.1443, 0.5294, 0.8737], ["O", 0.3287, 0.6395, 0.5596], ["O", 0.8171, 0.6459, 0.5608], ["Ta", 0.3252, 0.5042, 0.5851], ["O", 0.0113, 0.4903, 0.969], ["O", 0.3172, 0.6659, 0.9673], ["O", 0.6821, 0.8115, 0.5602], ["O", 0.3014, 0.1454, 0.5603], ["O", 0.4827, 0.8386, 0.92], ["Nb", 0.4489, 0.2033, 0.8567], ["O", 0.6854, 0.4786, 0.6046], ["O", 0.8266, 0.3319, 0.6017], ["O", 0.0191, 0.9482, 0.8741], ["O", 0.3824, 0.7352, 0.6442], ["O", 0.4996, 0.0109, 0.6661], ["O", 0.7855, 0.0196, 0.8589], ["Nb", 0.6148, 0.2908, 0.6228], ["Ta", 0.1568, 0.4872, 0.9449], ["O", 0.8108, 0.9332, 0.9149], ["O", 0.3293, 0.8514, 0.6049], ["O", 0.8394, 0.6854, 0.969], ["Nb", 0.795, 0.1283, 0.5971], ["O", 0.2064, 0.5387, 0.6069], ["O", 0.4766, 0.2452, 0.8198], ["Nb", 0.1582, 0.9993, 0.9453], ["O", 0.6612, 0.3244, 0.7627], ["Nb", 0.3609, 0.8417, 0.9404], ["O", 0.1809, 0.3353, 0.5599], ["O", 0.6702, 0.3251, 0.9681], ["O", 0.0799, 0.5637, 0.6589], ["O", 0.6963, 0.6478, 0.9243], ["O", 0.8688, 0.5691, 0.8768], ["O", 0.8579, 0.4827, 0.708], ["Nb", 0.6562, 0.3276, 0.8006], ["O", 0.9955, 0.3782, 0.9229], ["O", 0.9785, 0.1512, 0.603], ["O", 0.3254, 0.1726, 0.9683], ["O", 0.1803, 0.653, 0.9257], ["O", 0.5847, 0.3858, 0.8697], ["O", 0.0085, 0.0266, 0.559], ["O", 0.4788, 0.973, 0.9678], ["Nb", 0.8279, 0.8994, 0.8809], ["O", 0.6687, 0.1353, 0.6272], ["O", 0.5001, 0.5127, 0.5607], ["O", 0.5134, 0.3737, 0.9188], ["Nb", 0.1406, 0.1479, 0.5857], ["O", 0.5053, 0.6243, 0.6034], ["O", 0.3049, 0.4672, 0.927], ["Nb", 0.1947, 0.9464, 0.8839], ["Nb", 0.6787, 0.6804, 0.5853], ["O", 0.4857, 0.479, 0.9687], ["O", 0.8924, 0.6902, 0.6595], ["Nb", 0.568, 0.9214, 0.6417], ["O", 0.206, 0.1679, 0.9273], ["O", 0.4821, 0.0052, 0.5596], ["O", 0.8304, 0.7832, 0.6073], ["O", 0.8059, 0.464, 0.9203], ["O", 0.8082, 0.1444, 0.5608], ["O", 0.3089, 0.0626, 0.6956], ["O", 0.3143, 0.9757, 0.8568], ["Nb", 0.8654, 0.5037, 0.5842], ["Nb", 0.7617, 0.1841, 0.8543], ["O", 0.9996, 0.9894, 0.9685], ["Ta", 0.3744, 0.3501, 0.9411], ["Ta", 0.8079, 0.8032, 0.9445], ["O", 0.1802, 0.8596, 0.9687]]}, "definitions": "The barrier for holes is the channel's valence edge less the insulator's, and that for electrons is the insulator's conduction edge less the channel's. By our own rule, the glass's valence edge passes over one filled level for every 20 anions, which in oxides usually puts it 0.2 to 0.7 eV under the highest, and with nitrogen can put it further. Its conduction edge passes over up to as many empty levels that are spread over fewer than ten atoms.", "run_times": ["r²SCAN and HSE06 on the channel's crystal (8 atoms): 8 s on 16 vCPUs (Intel Xeon).", "melt, quench and vibrations of the glass with PET-MAD, 6 runs (105 atoms): 850 to 2,890 s each on 4 vCPUs (AMD EPYC, Intel Xeon).", "r²SCAN relaxation of the glass in the DFT code, 6 runs (105 atoms): 214 to 764 s each on 16 vCPUs (AMD EPYC, Intel Xeon).", "levels of the glass in the DFT code, once with HSE06 and twice with dielectric-dependent PBE0, 6 runs (105 atoms): 308 to 757 s each on 16 vCPUs (AMD EPYC, Intel Xeon).", "melt and quench of the insulator on the channel with PET-MAD, 10 runs (271 atoms): 1,265 to 3,935 s each on 16 vCPUs (AMD EPYC).", "r²SCAN relaxation of the stack in the DFT code, 10 runs (367 atoms): 213 to 912 s each on 16 vCPUs (AMD EPYC, Intel Xeon)."]}